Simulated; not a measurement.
{"formula": "SrCa2SnBr8", "space_group": "P2/m", "property": "spin–orbit splittings at the band edges", "method": {"name": "r²SCAN with spin–orbit coupling", "program": "dft", "known_error": "In our tests on 11 semiconductors with no atom heavier than tellurium, r²SCAN's split-off energies were typically 5% under the measured ones (in Carrier and Wei, arXiv:cond-mat/0403409), while its gaps are usually too narrow, and its spin splittings have had only one test against measurement (Sakano et al., arXiv:1205.3005)."}, "notes": ["The bands, and so the gap, were made self-consistent with spin–orbit coupling, with no atom moved.", "The crystal has an inversion, which with time reversal keeps every level twofold, so no band's spins are split.", "Coordinates of k are in the reciprocal axes of the conventional cell.", "The remaining notes are on the crystal's structure and ground state.", "The gap of a halide in r²SCAN+rVV10 is typically 25 to 35% too narrow, by our tests.", "With spin–orbit coupling a gap in r²SCAN+rVV10 is usually too narrow, so it needn't be nearer the real one than the gap without."], "structure": {"cell": {"a": 6.623, "b": 8.79, "c": 6.993, "beta": 89.93}, "sites": [["Sr", "1a", 0, 0, 0], ["Ca", "2l", 0.5, 0.252, 0.5], ["Sn", "1b", 0, 0.5, 0], ["Br", "2m", 0.2617, 0, 0.3558], ["Br", "2n", 0.2573, 0.5, 0.3515], ["Br", "4o", 0.2564, 0.2545, 0.8427]], "relaxed_in": "r²SCAN+rVV10", "starting_structure": "a calculated one from the Alexandria database"}, "values": {"r²SCAN_gap_without_the_coupling_eV": 3.5, "r²SCAN_gap_with_the_coupling_eV": 3.37, "valence_top_at": "zone-boundary point k = (0.5, 0.5, 0)", "conduction_bottom_at": "zone-boundary point k = (0.5, 0, 0)", "valence_spin_splitting_meV": 0, "valence_spin_splitting_coefficient_α_eV_Å": 0, "conduction_spin_splitting_meV": 0, "conduction_spin_splitting_coefficient_α_eV_Å": 0}, "ground_state": {"method": "r²SCAN+rVV10", "program": "dft", "energy_above_hull_meV_per_atom": 35, "magnetic_order": "none"}, "notes_on_the_results": {"notes": ["Without the coupling, the conduction edge at the zone-boundary point k = (0.5, 0.5, 0) has three levels within 644 meV. With it, the second pair of levels there lies 532 meV higher than the first, and the third 779 meV higher. The closest fit to one threefold level has a split-off energy of 384 meV. That doesn't count as a value, since levels so far apart may be unrelated, and fit by chance.", "Without the coupling, the valence edge isn't a threefold level that lies clear of the other bands, so it gets no split-off energy."]}, "run_times": {"this_property": ["r²SCAN single point, 2 runs (12 atoms): 10 s (24 k-points) and 22 s (96 k-points) on 4 vCPUs (Intel Xeon).", "r²SCAN single point with band energies (12 atoms, 24 k-points, bands at 69 k-points): 15 s on 16 vCPUs (Intel Xeon).", "r²SCAN single point with band energies (12 atoms, 24 k-points, bands at 22 k-points): 19 s on 4 vCPUs (Intel Xeon).", "r²SCAN+SOC single point with band energies (12 atoms, 24 k-points, with a search for the band edges over many further k-points): 19 s on 16 vCPUs (Intel Xeon).", "Together these used 12 vCPU-minutes."]}}